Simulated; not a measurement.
{"formula": "Sr2CaMg5", "space_group": "I4/mmm", "property": "Bader charges", "method": {"name": "r²SCAN, with Bader's analysis of the density", "program": "our DFT code", "known_error": "In our tests on over 100 crystals, our DFT code's and VASP's mean charges of an element differed by 0.01 e in the median, and by about 0.3 e at most, in perchlorates, where our DFT code's match a calculation with all the electrons."}, "notes": ["Sites are numbered by element in the order of the structure's list, and are given only where an element's atoms differ by 0.05 e or more.", "A Bader charge is not an oxidation state: in a salt it's usually smaller, and in an alloy it also counts how the atoms share the space.", "Our own script averages the atoms' charges, and gives any maximum of the density on a bond between two like atoms of a non-metal or metalloid to those atoms.", "Electrons between the atoms, as in an electride, count as an atom's unless the density has a maximum there."], "structure": {"cell": {"a": 5.522, "c": 16.524}, "sites": [["Sr", "4e", 0, 0, 0.2567], ["Ca", "2a", 0, 0, 0], ["Mg", "2b", 0, 0, 0.5], ["Mg", "8g", 0, 0.5, 0.107]], "relaxed_in": "r²SCAN", "starting_structure": "a calculated one from the Alexandria database"}, "values": {"mean_charges_e": {"Sr": 1.13, "Ca": 1.15, "Mg": -0.68}, "charges_of_unlike_sites_e": {"Mg1": 0.21, "Mg2": -0.91}, "mean_basin_volumes_Å3": {"Sr": 24.9, "Ca": 17.9, "Mg": 36.8}}, "ground_state": {"method": "r²SCAN", "program": "our DFT code", "energy_above_hull_meV_per_atom": 90, "magnetic_order": "none"}, "run_times": {"this_property": ["Our DFT code, r²SCAN single point with Bader charges (8 atoms, 392 k-points): 20 s on 4 vCPUs (Intel Xeon)."]}}